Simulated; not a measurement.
{"formula": "La2IrZn5", "space_group": "Cmcm", "property": "Mössbauer parameters", "of": {"nucleus": "193Ir"}, "method": {"name": "r²SCAN", "program": "dft", "known_error": "These runs use's own PAW data, which differ from the ground state's."}, "notes": ["Spin–orbit coupling is left out, which can move the gradients at and beside Ir. In our tests it moved some heavy elements' by next to nothing, and Bi's in Bi₂Se₃ by over half."], "values": {"sites": {"Ir": {"isomer_shift_mm_per_s": 1.34, "quadrupole_splitting_mm_per_s": 4.53, "Vzz_1e21_V_per_m2": 29.4, "asymmetry": 0.05, "Vzz_axis": "along a"}}}, "structure": {"cell": {"a": 4.317, "b": 16.395, "c": 9.034}, "sites": [["La", "4a", 0, 0, 0], ["La", "4c", 0, 0.1881, 0.25], ["Ir", "4c", 0, 0.5572, 0.25], ["Zn", "4c", 0, 0.4016, 0.25], ["Zn", "8f", 0, 0.1898, 0.6119], ["Zn", "8f", 0, 0.3483, 0.5143]], "relaxed_in": "r²SCAN", "starting_structure": "a calculated one from the Alexandria database"}, "ground_state": {"method": "r²SCAN", "program": "dft", "energy_above_hull_meV_per_atom": 54, "magnetic_order": "none"}, "notes_on_the_results": {"notes": ["The parameters are for atoms at rest. Velocities are for the γ ray of 73 keV. The splitting has the sign of eQVzz, for the ground level's tabulated quadrupole moment Q of +751 mb (Stone, IAEA, INDC(NDS)-0833, 2021).", "By Löwdin's projections in the DFT code, Ir's d orbitals hold 8.31 electrons, and dxy + dx²−y² − (dxz + dyz)/2 − dz² is −0.02, with z along the axis of Vzz. These counts move charge from anions to cations, so they compare only between sites with like neighbours, and to about 0.03 electron. A positive imbalance makes Vzz more positive, but uneven p orbitals, which aren't counted, often outweigh it.", "The isomer shift is against Ir metal, from the density at the nucleus by a straight line that is fitted to the measured shifts of 7 sites. So few sites make the known error itself unsure, and five of them are complex ions, which we calculated in salts of our own choice."]}, "run_times": {"this_property": ["r²SCAN single point with electric field gradients (16 atoms, 600 k-points): 86 s on 4 vCPUs (Intel Xeon).", "r²SCAN single point with electric field gradients on a coarser k-mesh as a check (16 atoms, 270 k-points): 58 s on 4 vCPUs (Intel Xeon).", "r²SCAN single point (16 atoms, 270 k-points): 38 s on 16 vCPUs (Intel Xeon).", "Together these used 20 vCPU-minutes."]}}